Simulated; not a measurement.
{"formula": "Ba2MgAu", "space_group": "P4/mmm", "property": "orbital make-up of the electronic states", "method": {"name": "r²SCAN, with Löwdin's projections of the states", "program": "our DFT code", "known_error": "In our tests on 61 crystals, our DFT code and VASP agreed within 0.05 eV on a centre and 1 point on a share nine times in ten, but another choice of orbitals often changes a share by 10 to 60% of itself, and typically moves a centre by 0.1 eV, or by 0.3 for an early metal's d and 0.7 for a metal's p."}, "notes": ["Our DFT code projects the states on free atoms' orbitals, made orthogonal by Löwdin's method, and our own script averages over energy, so counts and shares are approximate.", "A shell's centre is the mean energy of the middle 80% of its filled states, over all its element's atoms, and its marks are the means around their 10% and 90% points. Its count includes its share of the bonds, so a formally empty shell has one too.", "Energies are from the Fermi level, and states are counted down to −12 eV, or −17 for Ba 5p. A shell may have gaps between its marks, so its centre is a mean and needn't be a level. Weight in a distant band can pull a mark far out, and the centre too.", "Densities of states are of both spins, and are converged to about 5%, except beside narrow peaks and in dips. Those at the Fermi level are averaged over about 0.1 eV, so beside a steep edge they take in its tail.", "The rest of the states lies in shells that aren't named, such as most elements' outer s, or in no orbital, as between the atoms. Most metals' empty p shells aren't projected on, so their neighbours' counts and shares take in part of that weight.", "The empty d shell of Ba is projected on for the shares, and not for the counts.", "The d shell of Ba is wide enough to take in part of the neighbours' states, so its weight at the Fermi level can be too high.", "These states are calculated without spin–orbit coupling, which would split Au 5d and Ba 5p."], "caution": "The crystal's structure or ground state is in some doubt; see the notes after the results.", "values": {"filled_shells": {"Ba 5p": {"electrons_per_atom": 6.0, "centre_eV": -14.25, "lower_mark_eV": -14.6, "upper_mark_eV": -14.0}, "Au 5d": {"electrons_per_atom": 9.9, "centre_eV": -4.45, "lower_mark_eV": -4.7, "upper_mark_eV": -4.2}}, "states_at_the_fermi_level_per_eV_per_atom": 1.09, "mean_states_per_eV_per_atom_in_ranges_from_the_fermi_level": {"−1.5 to 0 eV": 0.5, "−0.3 to 0 eV": 0.98, "0 to 0.3 eV": 0.86, "0 to 1.5 eV": 0.83}, "shares_at_the_fermi_level_percent": {"Ba 5d": 62, "Au 5d": 2, "the rest": 36}, "states_at_the_fermi_level_per_eV_per_atom_of_its_element": {"Ba 5d": 1.36, "Au 5d": 0.081}}, "structure": {"cell": {"a": 4.067, "c": 8.813}, "sites": [["Ba", "2g", 0, 0, 0.2832], ["Mg", "1c", 0.5, 0.5, 0], ["Au", "1d", 0.5, 0.5, 0.5]], "relaxed_in": "r²SCAN", "starting_structure": "a calculated one from the Alexandria database"}, "ground_state": {"method": "r²SCAN", "program": "our DFT code", "energy_above_hull_meV_per_atom": 69, "magnetic_order": "none"}, "notes_on_the_results": {"notes": ["Within 1.5 eV of the Fermi level the density of states, per eV and atom and averaged over about 0.1 eV, is highest (1.12) at −0.05 eV. Within 1.5 eV of the Fermi level it is lowest (0.097) at the lower end of that range.", "The remaining notes are on the crystal's structure and ground state.", "Another structure of this formula, one from Alexandria in space group R3m, lies 26 meV per atom below the crystal."]}, "run_times": {"this_property": ["Our DFT code, r²SCAN single point with density of states, 2 runs (4 atoms, 324 k-points, 2,048-point k-mesh for the density of states): 49 to 54 s each on 4 vCPUs (Intel Xeon).", "Of these, the runs added for the analysis of the shells (methods run: r²SCAN) used 3.6 vCPU-minutes.", "Of these, the runs added for the analysis of the Fermi level (methods run: r²SCAN) used 3.3 vCPU-minutes.", "A calculation may also rest on runs that weren't added for it."]}}